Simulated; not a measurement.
{"material": "HfO2 with N on 9.38% of the anion sites and compensating vacancies on 4.69% of the O sites, stress-free", "series": ["HfO2 with 2n N on anion sites and n anion vacancies, in a cell of 32 formula units, stress-free: the number n changes", "Fluorite oxides with 6 N on anion sites and 3 anion vacancies, in a cell of 32 formula units, stress-free: the host changes"], "method": "Plane-wave PAW DFT in our DFT code, with static nuclei, in a neutral periodic cell of 32 formula units, Hf32O55N6. Structures were searched with the learned potential PET-MAD, which also proposed the steps, and relaxed on r²SCAN+rVV10's forces at the k-point (¼, ¼, ¼). Values in r²SCAN, PBEsol and LDA are each relaxed again in that functional, on its own lattice, and HSE06's are single points on the r²SCAN+rVV10 structures. Energies, gaps and charges are taken on four k-points that include Γ, after a search for lower electronic states, which also tries spin in the main method, and in the others if the gap is narrow. A gap is between the last filled and the first empty level there, a defect's included. The smooth cutoff is centred at 570 eV, or 510 eV in HSE06. The cell's edges are free and its angles held. The polar phase's long axis is a, its polar and spacer layers alternate along b, and its polar axis is c. Space groups are those of the pure oxides. The starting state was tested for a plateau by relaxing its atoms further, towards 0.001 eV/Å, and then its cell if they moved, and any fall of over 0.5 meV per formula unit was kept. The reversed states and any minimum on a route weren't tested so. Coordinations are Hoppe's effective ones, with their weighted bond lengths. The dopants' and vacancies' sites aren't searched again in the reversed state, so it can differ in energy. Uniform reversal is a climbing elastic band on which the rows of anions along c are held in step, as is the ions' net shift along a and b. The atoms are otherwise free. A barrier is its top over the starting state. That top wasn't tested for a second unstable direction, so a lower way may lie beside it. The polarisation is half the charge that a reversal moves along c, by Berry phases. Those phases, and the images' and the reversed state's energies, are at (¼, ¼, ¼). The steepest slope is the field along c at which the band's own path would run downhill throughout. Nothing is relaxed in a field, so it only estimates the intrinsic coercive field. Real films switch by nuclei and moving walls, at lower fields.", "known_errors": ["The checks against measurements give mean differences, for r²SCAN+rVV10 unless another method is named. Our marks were set beforehand. A value's is in brackets, and changes between compositions or stresses have to be within 50% of their size, with 80% going the right way.", "The polarisation by the tetragonal route, against spontaneous ones inferred from Y-doped HfO2 films: 12% off on 3 values (mark 20%). This met our marks.", "That polarisation, against √3 times the remanent one of (111) HfO2 films with Ce, Y or Zr: 2.1 times as large on 5 values (mark 20%); the changes are 46% off; 2 of 2 go the right way. This missed our marks. A remanent value counts only the part of a film that is polar and switches.", "The steepest slope of a uniform reversal's energy against its polarisation, on the route where it's least, against the coercive fields along c of (111) HfO2 films with Ce, Y or Zr: 7.7 times as large on 5 values (mark 50%). This missed our marks. Films switch by nuclei and moving walls.", "Barriers have no measured values. Other dopants weren't checked, nor the effects of vacancies or strain.", "VASP's r²SCAN+rVV10 differs by 4% on 22 barriers (of 74 meV per formula unit on average).", "In undoped crystals, on 24 barriers (of 106 meV per formula unit on average), the differences from the RPA are 5% for r²SCAN+rVV10, 7% for r²SCAN, 5% for PBEsol, 9% for LDA and 12% for HSE06.", "The free path is searched twice, the second time harder, and the lower sound one is kept. ", "Our DFT code warns that the Berry phases' mesh is coarse, but 2×2×4 k-points changed 15 polarisations by 0.3% at most.", "Another quasi-random arrangement of the dopants changed 48 uniform barriers by 11% on average, and 37 meV per formula unit at most."], "starting_state": {"r²SCAN+rVV10": {"a_b_c_A": [5.206, 5.028, 5.086], "volume_per_cation_site_A3": 33.28, "by_element": {"Hf": {"coordination": 6.5, "bond_A": 2.131, "bader_charge_e": 2.69}, "O": {"coordination": 3.4, "bond_A": 2.129, "bader_charge_e": -1.37}, "N": {"coordination": 3.9, "bond_A": 2.14, "bader_charge_e": -1.78}}, "mean_anion_shifts_from_fluorite_A": {"tetragonal_along_a": 0.288, "polar_along_c": 0.217, "antipolar_along_c": 0.204}}, "gap_eV": {"r²SCAN+rVV10": 3.86, "HSE06": 4.8}}, "uniform_reversal": {"by the tetragonal structure": {"motion": "The threefold oxygens go back through their fluorite sites, and the same layers end polar.", "no_band_to_a_reversed_state": "In r²SCAN+rVV10 the reversed state distorted past our own limits for counting it as that phase, or changed its variant. It ended 0.30 Å rms from the pure polar phase, with 5 atoms over 0.7 Å from its sites, and 47% of the way to the tetragonal phase.", "barrier_to_the_tetragonal_phase_meV_per_formula_unit": {"r²SCAN+rVV10": 19.7, "HSE06": 20.6}, "r²SCAN+rVV10": {"tetragonal_minimum": "yes", "anions'_mean_travel_against_the_cations_A": 0.207, "effective_charge_of_an_anion_over_that_travel_e": -2.03, "images": {"charge_switched_uC_per_cm2": [0.0, 4.8, 10.1, 15.7, 20.3, 30.5, 38.6], "energy_meV_per_formula_unit": [0.0, 4.1, 12.2, 18.2, 19.6, 13.9, 9.4], "largest_force_left_eV_per_A": 0.03}}, "top": {"r²SCAN+rVV10": {"a_b_c_A": [5.164, 5.045, 5.074], "volume_per_cation_site_A3": 33.05, "by_element": {"Hf": {"coordination": 6.4, "bond_A": 2.135, "bader_charge_e": 2.69}, "O": {"coordination": 3.3, "bond_A": 2.134, "bader_charge_e": -1.37}, "N": {"coordination": 3.9, "bond_A": 2.145, "bader_charge_e": -1.79}}, "mean_anion_shifts_from_fluorite_A": {"tetragonal_along_a": 0.235, "polar_along_c": 0.1, "antipolar_along_c": 0.085}}, "gap_eV": {"r²SCAN+rVV10": 4.1, "HSE06": 5.03}}}, "with the layers changing roles": {"motion": "The spacer layers turn polar as the polar ones turn into spacers. Halfway is the Pbcn structure, or the tetragonal one where the antipolar shift vanishes.", "no_band_to_a_reversed_state": "In r²SCAN+rVV10 the reversed state relaxed to a structure nearer to the tetragonal phase. It ended 0.22 Å rms from the pure tetragonal phase, with 0 atoms over 0.7 Å from its sites, and 12% of the way to the antipolar phase."}, "across the cation planes": {"motion": "The threefold oxygens go on through a plane of cations, by the Pbcm structure. That moves charge the opposite way to the other two routes.", "no_band_to_a_reversed_state": "In r²SCAN+rVV10 the reversed state relaxed to a structure nearer to the tetragonal phase. It ended 0.32 Å rms from the pure tetragonal phase, with 1 atom over 0.7 Å from its sites, and 34% of the way to the polar phase."}}, "run_times": ["tighter r²SCAN+rVV10 relaxations of the phases in our DFT code, 5 runs (93 atoms): 98 to 205 s each on 8 vCPUs (AMD EPYC, Intel Xeon).", "one route's r²SCAN+rVV10 relaxations and elastic bands in our DFT code, with starts and steps from PET-MAD, 3 runs (93 atoms): 950 to 1,357 s each on 8 vCPUs (AMD EPYC, Intel Xeon).", "r²SCAN+rVV10 single points in our DFT code, with a search for lower electronic states and Bader charges (93 atoms): 1,508 s on 8 vCPUs (Intel Xeon).", "the phases, bands and saddle relaxed again in r²SCAN, in our DFT code, with steps from PET-MAD (93 atoms): 281 s on 8 vCPUs (Intel Xeon).", "tighter r²SCAN relaxations of the phases in our DFT code (93 atoms): 494 s on 8 vCPUs (Intel Xeon).", "r²SCAN single points in our DFT code, with a search for lower electronic states (93 atoms): 632 s on 8 vCPUs (Intel Xeon).", "the phases, bands and saddle relaxed again in PBEsol, in our DFT code, with steps from PET-MAD (93 atoms): 220 s on 8 vCPUs (AMD EPYC).", "tighter PBEsol relaxations of the phases in our DFT code (93 atoms): 458 s on 8 vCPUs (Intel Xeon).", "PBEsol single points in our DFT code, with a search for lower electronic states (93 atoms): 146 s on 8 vCPUs (Intel Xeon).", "the phases, bands and saddle relaxed again in LDA, in our DFT code, with steps from PET-MAD (93 atoms): 580 s on 8 vCPUs (Intel Xeon).", "tighter LDA relaxations of the phases in our DFT code (93 atoms): 380 s on 8 vCPUs (Intel Xeon).", "LDA single points in our DFT code, with a search for lower electronic states (93 atoms): 88 s on 8 vCPUs (AMD EPYC).", "HSE06 single points in our DFT code, with a search for lower electronic states (93 atoms): 2,070 s on 16 vCPUs (AMD EPYC).", "r²SCAN+rVV10 single points in our DFT code, with a search for lower electronic states and Berry phases (93 atoms): 1,220 s on 8 vCPUs (Intel Xeon)."]}